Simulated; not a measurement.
{"formula": "Y2PtZn5", "space_group": "Cmcm", "property": "plasma frequency and Fermi velocity", "method": {"name": "r²SCAN", "program": "The DFT code and BoltzTraP2 26.3.1", "known_error": "In our tests on 28 metals, its plasma frequencies missed the measured ones by 13% in the median and were mostly too high, most of all in the magnets Fe and FeSn, at 1.7 and 2.6 times the measured."}, "notes": ["BoltzTraP2 interpolated the bands from 918 irreducible k-points. The sums over the Fermi surface are at 300 K, without spin–orbit coupling. The plasma frequency is Drude's, unscreened. All electrons are taken to have one mean free path λ, which isn't calculated. Correlations that make electrons heavier are left out."], "values": {"plasma_frequency_eV": 3.77, "rms_fermi_velocity_1e5_m_per_s": 5.01, "resistivity_times_mean_free_path_1e-16_ohm_m2": 18.4, "lowest_plasma_frequency_eV": 2.62, "highest_plasma_frequency_eV": 4.97, "resistivity_times_mean_free_path_along_best_axis_1e-16_ohm_m2": 11.1, "resistivity_times_mean_free_path_along_worst_axis_1e-16_ohm_m2": 35.9}, "structure": {"cell": {"a": 4.132, "b": 16.015, "c": 8.893}, "sites": [["Y", "4a", 0, 0, 0], ["Y", "4c", 0, 0.188, 0.25], ["Pt", "4c", 0, 0.5514, 0.25], ["Zn", "4c", 0, 0.3939, 0.25], ["Zn", "8f", 0, 0.1918, 0.6089], ["Zn", "8f", 0, 0.3505, 0.5199]], "relaxed_in": "r²SCAN", "starting_structure": "a calculated one from the Alexandria database"}, "ground_state": {"method": "r²SCAN", "program": "dft", "energy_above_hull_meV_per_atom": 42, "magnetic_order": "none"}, "notes_on_the_results": {"notes": ["The plasma frequency is 4.97 eV along a, 3.34 along c and 2.62 along b, with a root mean square of 3.77. On their own k-mesh, these sums have 0.40 states per eV and atom at the Fermi level.", "The resistivity times λ is 11.1 × 10⁻¹⁶ Ω m² along a, 22.1 along c and 35.9 along b, with a harmonic mean of 18.4."]}, "run_times": {"this_property": ["r²SCAN single point with band energies, 7 runs (16 atoms, 160 k-points): from 12 s (bands at 64 k-points) to 44 s (bands at 918 k-points) on 16 vCPUs (AMD EPYC), summing to 3.7 min.", "BoltzTraP2, band interpolation and Boltzmann transport, 4 runs (16 atoms, 11 bands): from 3 s (64 irreducible k-points) to 10 s (918 irreducible k-points) on 4 vCPUs (AMD EPYC), summing to 23 s.", "Together these used 61 vCPU-minutes."]}}